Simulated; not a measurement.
{"formula": "NaCr5Se8", "space_group": "C2/m", "property": "infrared spectrum", "method": {"name": "r²SCAN, from the harmonic vibrations at Γ and the Born charges, with those charges from Berry phases, and with the electronic permittivity in PBEsol+U (U = 2.8 eV on Cr)", "program": "dft", "known_error": "In our tests of r²SCAN on 200 measured infrared and Raman lines of 41 crystals, half of the frequencies were within 1.6% and nine in ten within 7%, soft ones worst, but no intensity was compared with a measurement; none of those tests was on a magnet."}, "notes": ["By symmetry, the optical modes are 12Ag + 6Bg, seen in Raman spectra alone; and 7Au + 14Bu, seen in infrared spectra alone.", "Only a few kinds of bond are examined in naming a mode's motion, so it may also stretch others.", "The lines are at their harmonic, transverse frequencies, and a negative one is imaginary. Stability away from Γ wasn't calculated. Intensities are areas, averaged over directions and for a mole of the formula as it's written. A relative one has the largest as 100, and is null where symmetry forbids the line. Brackets give the direction of the field that is absorbed. Only the main shares of the kinetic energy are given.", "The remaining notes are on the crystal's structure and ground state.", "r²SCAN can choose the wrong magnetic order, or give one to a crystal that really has none."], "caution": "Some of these results are doubtful; see the notes after them.", "structure": {"cell": {"a": 19.059, "b": 3.664, "c": 8.987, "beta": 106.44}, "sites": [["Na", "2a", 0, 0, 0], ["Cr", "2d", 0, 0.5, 0.5], ["Cr", "4i", 0.1561, 0, 0.4664], ["Cr", "4i", 0.2044, 0, 0.8338], ["Se", "4i", 0.0774, 0, 0.6475], ["Se", "4i", 0.2629, 0, 0.3469], ["Se", "4i", 0.3303, 0, 0.0119], ["Se", "4i", 0.4211, 0, 0.6892]], "relaxed_in": "r²SCAN", "starting_structure": "a calculated one from the Materials Project"}, "values": {"infrared_active_lines": 21, "strongest_line_cm-1": null}, "ground_state": {"method": "r²SCAN", "program": "dft", "energy_above_hull_meV_per_atom": 15, "magnetic_order": "ferromagnetic"}, "notes_on_the_results": {"notes": ["HSE06 gave no electronic permittivity. The response to a field didn't converge with the k-points of our usual mesh, and no finer one was run. So PBEsol stood in for HSE06, with a U of 2.8 eV on Cr. In our tests PBEsol+U's value was 8 to 34% above HSE06's in seven magnets, and 81% in one with a narrow gap, so it doesn't compare well with another crystal's in HSE06. In PBEsol+U the gap is only 0.06 eV, under our limit of 0.1 eV, below which the response to a field may not be converged. So the spectrum's numbers are only as calculated, and the instability is unsure too. None but the number of lines counts as a value.", "The second strongest line, at 220 cm⁻¹, is 94% as strong as the strongest, so a small error could make them change places.", "The Born charges, as means over directions and each element's atoms, are 1.73 for Na, 2.27 for Cr and −1.64 for Se. A line's dipole needn't follow from the mean Born charges, since their principal values run from 1.23 to 2.20 for Na, from 0.86 to 3.33 for Cr and from −3.52 to −0.73 for Se.", "An imaginary frequency means that in r²SCAN the crystal would distort along that vibration. Moving the atoms along the vibration at 58i cm⁻¹ would lower the space group to Cm.", "The remaining notes are on the crystal's structure and ground state.", "Without a U, the gap in r²SCAN of a compound with moments on an open d shell can be several times too narrow."]}, "run_times": {"this_property": ["r²SCAN finite-difference Γ-point phonons with their ground state (14 atoms, 150 k-points, spin-polarised): 10 min on 16 vCPUs (AMD EPYC).", "r²SCAN single point with Berry-phase polarisation, 29 runs (14 atoms, 500 k-points, spin-polarised): 53 s to 7.1 min each on 16 vCPUs, summing to 89 min.", "HSE06 single point (14 atoms, 24 k-points, spin-polarised): 44 s on 16 vCPUs (AMD EPYC).", "HSE06 DFPT permittivity and Born charges with their ground state (14 atoms, 24 k-points, spin-polarised): 74 min on 32 vCPUs (AMD EPYC).", "PBEsol+U single point, 12 runs (14 atoms, spin-polarised): from 9 s (25 k-points, light settings) to 53 s (40 k-points) on 4 vCPUs (AMD EPYC), summing to 5.8 min.", "PBEsol+U single point (14 atoms, 150 k-points, spin-polarised): 16 s on 16 vCPUs (AMD EPYC).", "PBEsol+U search for the lowest filling of the orbitals, 2 runs (14 atoms, 10 k-points, spin-polarised, light settings): 10 to 20 s each on 4 vCPUs (AMD EPYC).", "PBEsol+U single point with band energies, 3 runs (14 atoms, 150 k-points, spin-polarised): from 20 s (bands at 45 k-points) to 44 s (bands at 148 k-points) on 16 vCPUs (AMD EPYC), summing to 91 s.", "PBEsol+U DFPT permittivity and Born charges with their ground state (14 atoms, 150 k-points, spin-polarised): 21 min on 32 vCPUs (Intel Xeon).", "Together these used 78 vCPU-hours."]}}